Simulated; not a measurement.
{"step": "MoOCl4* → MoCl4* + O*", "covered_by": "CH3*, 8 in the cell, or 7.2 a nm²", "face": "Mo(321)", "about": "Part of a network of reactions for the thermal atomic layer deposition of Mo on itself. The slab was cut from the crystal at rev-vdW-DF2's lattice (a = 3.149 Å), and is 8.2 Å thick, with its lowest 45% of atoms held. It has narrow (110) terraces, between close-packed steps. In rev-vdW-DF2's tests of this slab with Cl, CO and an adatom, a finer k-mesh than the energies' moved an energy of adsorption by up to 0.02 eV (0.9%), a wider cell (where the site was the same) by 0.010 eV (0.5%), and more held layers by 0.007 eV (0.4%), where the percentages are of those energies' mean size.", "method": "Plane-wave PAW DFT in our DFT code. rev-vdW-DF2 made the structures and vibrations, from starts that learned potentials proposed, and r²SCAN+rVV10, optB88-vdW and RPBE are single points on those structures. optB88-vdW is close kin to rev-vdW-DF2, so their agreement shows little. RPBE has no dispersion, so it binds large fragments too weakly, to the slab and to each other. A star marks what is adsorbed. Energies are electronic, with no zero-point energy unless they say so. PET-MAD ran with D3 dispersion. The slab is Mo66, with its lowest 30 atoms held, in a cell of 1.11 nm² by 25 Å, with a dipole correction. Its k-mesh is 2×2 shifted for structures and 3×3 for energies, which are extrapolated from a Gaussian smearing of 0.2 eV. Each energy had a search for lower electronic states. rev-vdW-DF2's also tested for a magnet, and the other methods have spin only where it found one. In a bond or a structure the slab's atoms are marked (s) and the layer's (l), and z is from the slab's highest atom under the layer alone. Atoms count as bonded within 1.22 times the sum of their covalent radii plus 0.1 Å, and hollows of different stacking aren't told apart. Wavenumbers are with the slab held still, so by the reduced mass the stretch of a bond to one of its atoms is too low, by up to about half where that atom is much the lighter. The layer is held still too, so the stretch of a heavy atom's bond to one of its light atoms can be several times too low. The layer's copies are spectators, and whatever the equation names is added to them. Every structure has that same count, which stay whole on the slab but are arranged anew, and its energy is taken against the layer alone, as its own search arranged it, which needn't be the lowest way. What is added can squeeze the spectators into the rest of a small cell, which can cost more than on a wide face at this coverage. Only a metal atom that is added, bare or in a complex, may bond to spectators, and not if one of its ligands is their like. Any other bond to one counts as another species, and so as another step. Whether such a layer would form, or last at a process's temperature, isn't tested here. Each reactant and product is at its lowest found, in a cell of its own with the whole layer. But MoOCl4* was sought by landing the free molecule, so a lower form may lie behind a barrier. A path may pass through such a form, and the values still count from the given one.", "the_layer_alone_in_rev-vdW-DF2": {"copies_by_their_bonds": {"C to 2 Mo": 6, "C to 3 Mo": 2}}, "search": "The learned potential PET-MAD began 18 scans and 40 guesses with the bonds half made, tried tops in 80 further arrangements of the spectators, and refined the lowest. DFT tried 2 of its lowest paths, and a lower one may exist. Moves between sites, of the spectators too, are taken to be faster than the step.", "known_errors": ["Against 15 barriers of small molecules on Ru, Rh, Ir and NiAl, derived from measurements (three are those of functionals that match molecular beams, one of them RPBE), the mean absolute error was 0.41 eV (46% of the mean size) in rev-vdW-DF2, 0.50 (55%) in r²SCAN+rVV10, 0.35 (39%) in optB88-vdW and 0.16 (18%) in RPBE. On average rev-vdW-DF2 put the 7 from the gas 0.56 eV (77%) too low, the 5 splittings on the surface 0.29 eV (31%) too low and the 3 recombinations 0.28 eV (22%) too high. In rev-vdW-DF2, 29 differences between them of over 0.2 eV (0.87 on average) were 58% off, and 86% had the right sign. So rev-vdW-DF2 missed our pass mark (0.2 eV and 25%, with differences under 50% off and 85% right in sign). RPBE met it. Trends between faces are barely tested. No measured case had a halogen, a precursor or a large ligand, or was on Mo or a silicide.", "In all 26 whole reactions that were checked against tabulated enthalpies (of metal halides, carbonyls and RuO₄), all four methods put the way from the gaseous precursor to the film too far uphill, by a mean 1.6 to 1.9 eV a molecule (47% to 57% of the mean size). Their spread doesn't show this error, and how it's shared among the steps is unknown.", "That check is of clean faces. Among spectators only two values were checked, water's binding among O on Ru and CO's barrier to burning among O on Rh (with 0.44 of a layer, against the measured 0.5), and the mean absolute error was 0.18 eV (20% of the mean size) in rev-vdW-DF2, 0.33 (37%) in r²SCAN+rVV10, 0.18 (21%) in optB88-vdW and 0.27 (30%) in RPBE. These are too few for a pass.", "A lower arrangement may exist. A fragment that is no step's reactant has seldom had such a start.", "Of 161 random states and tops on covered faces, a search twice as long from another seed found one lower by over 0.1 eV for 29 (18%), by 1.12 eV at most, and only a higher one for 25. It found one for 1 of the 2 that had none.", "In 14 random cases with no spin in the narrower cells, VASP's r²SCAN+rVV10 gave the saddles' heights over their two ends within 0.008 eV of this program's on average (1.0% of their mean size), and 0.04 eV at worst."], "outcome": "The top is a saddle that was converged on DFT's forces, with a negative curvature along its mode. DFT relaxations from its two sides gave the structures before and after it. Those could stop at 0.05 eV/Å, so either may be a shelf and no true minimum.", "top_above_the_reactants_eV": {"covered": {"r²SCAN+rVV10": 1.64, "RPBE": 1.4}}, "top_above_the_free_molecule_eV": {"covered": {"r²SCAN+rVV10": -2.17, "optB88-vdW": -1.54, "RPBE": 1.58, "signs": "differ, but only by RPBE's"}}, "rates": {"about": "By transition-state theory, at kT/h over the highest in free energy of the top and the two sides, with no tunnelling, diffusion or count of equivalent paths. Where two fragments meet, a constant is per site, and is to be multiplied by both coverages. The adsorbate's atoms vibrate harmonically on a rigid slab, with imaginary modes and those under 50 cm⁻¹ raised to that, which understates the entropy of what is loosely bound. They leave out the layer's own vibrations and the entropy of its arrangements. The products apart have no energy here, so no rise to them is counted.", "°C": [200, 300, 400], "forward": {"rev-vdW-DF2_zero_point_change_to_the_top_eV": -0.05, "rev-vdW-DF2_prefactor_over_the_top_at_300_°C_per_s": "4.0e+13", "log10_rate_constant_per_s": {"rev-vdW-DF2": [-1.9, 0.8, 2.8], "r²SCAN+rVV10": [-3.4, -0.4], "optB88-vdW": [-1.9, 0.9, 2.8], "RPBE": [-0.9, 1.7, 3.5], "range_without_RPBE": [1.3, 1.0]}}, "from_the_gas": {"about": "Of an ideal gas that is trapped at every collision, and then either leaves or takes this step, on 15 sites a nm². It assumes a free way to where the path begins, which may be a ready hole in the layer, so the real chance may be orders of magnitude lower.", "collisions_per_site_and_s_at_10_Pa": [5100.0, 4600.0, 4300.0], "log10_chance_per_collision_if_the_way_in_is_free": {"rev-vdW-DF2": [0.0, 0.0, 0.0], "r²SCAN+rVV10": [0.0, 0.0, 0.0], "optB88-vdW": [0.0, 0.0, 0.0], "RPBE": [-22.9, -19.8, -17.6], "range": [22.9, 19.8, 17.6], "range_without_RPBE": [0.0, 0.0, 0.0]}}}, "in_rev-vdW-DF2": {"apart": {"MoOCl4*": "Mo to 4 Mo; Cl to 1 Mo; Cl to 3 Mo; Cl to 2 Mo; O to 3 Mo", "MoCl4*": "Mo to 6 Mo; Cl to 2 Mo (×2); Cl to 1 Mo"}, "along_the_path": {"before": {"eV_against_the_top_on_the_structures_mesh": -0.96, "parting_Mo1–O6_Å": 2.06, "bonded": "Mo to 5 Mo; Cl to 3 Mo; Cl to 2 Mo; Cl to 1 Mo; O to 3 Mo"}, "top": {"eV_against_the_top_on_the_structures_mesh": 0.0, "parting_Mo1–O6_Å": 2.56, "bonded": "Mo to 5 Mo; Cl to 3 Mo; Cl to 2 Mo; Cl to 1 Mo; O to 2 Mo"}, "after": {"eV_against_the_top_on_the_structures_mesh": -0.84, "parting_Mo1–O6_Å": 3.55, "bonded": "Mo to 6 Mo; Cl to 3 Mo (×2); Cl to 2 Mo; O to 3 Mo"}}, "at_the_top": {"bonds_to_the_slab_Å": {"Mo1–Mo(s)": [2.66, 2.72, 2.79, 3.14, 3.43], "Cl2–Mo(s)": [2.5, 2.53, 2.6], "Cl3–Mo(s)": [2.48, 2.65], "Cl5–Mo(s)": [2.73], "O6–Mo(s)": [1.97, 2.05]}, "own_bonds_Å": {"Mo1–Cl2": 2.76, "Mo1–Cl3": 2.52, "Mo1–Cl4": 2.38, "Mo1–Cl5": 2.4}, "bader_charge_e": -2.32, "bader_charges_e": {"Mo1": 0.95, "Cl2": -0.6, "Cl3": -0.56, "Cl4": -0.55, "Cl5": -0.55, "O6": -1.01}, "work_function_eV": {"the_layer_alone": 3.82, "with_it": 4.67}, "wavenumbers_cm-1": "226i 76 79 89 104 117 136 156 173 181 220 225 243 252 302 311 372 552", "to_the_nearest_spectators_Å": ["O6–H(l) 2.32", "Cl5–H(l) 2.41", "Cl2–H(l) 2.47"], "structure_Å": "Mo1 0.00 0.00 0.90; Cl2 -1.97 1.92 0.67; Cl3 -1.79 -1.37 2.04; Cl4 0.06 1.09 3.02; Cl5 1.23 -1.94 1.58; O6 2.44 0.77 0.93; Mo(s) -0.99 -0.39 -1.67; Mo(s) -0.02 1.96 -0.89; Mo(s) 2.03 0.16 -0.90; Mo(s) -3.10 -1.11 -0.05; Mo(s) -0.85 -2.91 0.10; Mo(s) -2.98 1.43 -1.61; Mo(s) -1.98 3.98 -0.92; Mo(s) 2.81 2.55 -0.02; H(l) 2.64 2.70 2.20; H(l) 2.23 -4.14 1.58; H(l) -4.35 2.23 1.26"}}, "notes": ["The clean face's top is no saddle.", "In RPBE the reactant lies above the free molecule at this structure, so barriers and rates from that state mean little there."], "doubts": ["The barrier to getting through the layer from the gas has no estimate here, and may be what limits this step.", "Some of these results are doubtful; see the notes after them."], "notes_on_the_results": {"doubts": ["On PET-MAD 50 of 64 starts of MoOCl4* on the clean face broke up, so it may split as it lands. Its state is only the lowest that stayed whole.", "In rev-vdW-DF2 1 of 5 starts of MoCl4* didn't stay as they were. The lowest of those became MoCl3* + Cl*, 0.22 eV below the given state, which may be short-lived.", "In rev-vdW-DF2 1 of 5 starts of MoCl4* on the clean face didn't stay as they were. The lowest of those became MoCl2* + 2 Cl*, 1.58 eV below the given state, which may be short-lived.", "On PET-MAD 82 of 112 starts of MoCl4* on the clean face broke up, so it may split as it lands. Its state is only the lowest that stayed whole."]}, "run_times": ["a search for a fragment's layers with the learned potential PET-MAD (138 atoms): 4,027 s on 16 vCPUs (AMD EPYC).", "anneals by molecular dynamics, and relaxations with a learned potential, and not DFT (98 atoms): 57 s on one shared H100.", "relaxations with a learned potential, and not DFT (98 atoms): 3 s on one shared H100.", "rev-vdW-DF2 relaxation of a slab in our DFT code, 5 runs (98 atoms): 101 to 335 s each on 16 vCPUs (AMD EPYC).", "rev-vdW-DF2 single point on a slab in our DFT code, with a search for lower electronic states, 3 runs (98 to 104 atoms): 35 to 423 s each on 16 vCPUs (AMD EPYC).", "a search for a fragment's poses with the learned potential PET-MAD (72 atoms): 441 s on 16 vCPUs (AMD EPYC).", "a search for a step's saddles with the learned potential PET-MAD, 2 runs (72 to 104 atoms): 1,727 to 2,501 s each on 16 vCPUs (AMD EPYC, Intel Xeon).", "a search for a fragment's poses among spectators with the learned potential PET-MAD (104 atoms): 1,434 s on 16 vCPUs (AMD EPYC).", "rev-vdW-DF2 search for a saddle and its ends in our DFT code, with the learned potential PET-MAD choosing the steps, 2 runs (104 atoms): 1,099 to 1,774 s each on 16 vCPUs (AMD EPYC).", "r²SCAN+rVV10 single point on a slab in our DFT code, with a search for lower electronic states, 2 runs (98 to 104 atoms): 221 to 297 s each on 16 vCPUs (AMD EPYC, Intel Xeon).", "optB88-vdW single point on a slab in our DFT code, with a search for lower electronic states, 2 runs (98 to 104 atoms): 98 to 291 s each on 16 vCPUs (AMD EPYC, Intel Xeon).", "RPBE single point on a slab in our DFT code, with a search for lower electronic states, 2 runs (98 to 104 atoms): 78 to 87 s each on 16 vCPUs (AMD EPYC, Intel Xeon).", "rev-vdW-DF2 relaxation of a held top in our DFT code, with the learned potential PET-MAD choosing the steps (104 atoms): 438 s on 16 vCPUs (Intel Xeon).", "rev-vdW-DF2 force constants of an adsorbate by finite differences in our DFT code (104 atoms): 1,177 s on 16 vCPUs (Intel Xeon)."]}